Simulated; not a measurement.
{"formula": "K2YPuO6", "space_group": "Fm-3m", "property": "refractive index and optical absorption", "method": {"name": "r²SCAN by independent particles, moved to HSE06's gap, without excitons, local fields, phonons or spin–orbit coupling", "program": "dft", "known_error": "We have no test on magnets, and in our tests on 54 other crystals with direct gaps over 1.2 eV, it missed the refractive index measured below the gap by 3% on average."}, "notes": ["In a magnet one shift for all transitions is crude, and those within an ion's own shell, which colour many such crystals, are missing. Its magnetic order, with its orbitals, has less symmetry than the given structure, and so adds to any difference between polarisations. Domains, or warmth, would average that part out. With Pu, spin–orbit coupling could lower the edge by anything from almost nothing to about 1.2 eV, and no value from this spectrum is corrected for that. If p, d or f levels of Pu form a band edge, spin–orbit coupling mixes them, which can brighten a weak or forbidden transition, though not one that parity forbids. r²SCAN misplaces the f levels of Pu, so the transitions from or to them are unreliable.", "Spin–orbit coupling, which is left out, splits a partly filled f shell, and may change the gap and this spectrum markedly.", "The onsets share the error of HSE06's gap. We have no test on such magnets, and in our tests on four magnetic dioxides of actinides HSE06 missed the measured gap by 0.3 eV on average.", "The remaining notes are on the crystal's structure and ground state.", "A partly filled 5f shell has several states in r²SCAN, and a calculation can end in one that is up to 0.1 eV per atom above the lowest, with another gap and another ranking of the magnetic orders.", "r²SCAN puts the filled 5f levels of plutonium too high and the empty ones too low, so the real gap may be much wider than r²SCAN's, as it was by 1.5 to 2 eV in our tests of three dioxides.", "With spin–orbit coupling a gap in r²SCAN is usually too narrow, so it needn't be nearer the real one than the gap without.", "r²SCAN can choose the wrong magnetic order, or give one to a crystal that really has none."], "caution": "Some of these results are doubtful; see the notes after them.", "structure": {"cell": {"a": 8.487}, "sites": [["K", "8c", 0.25, 0.25, 0.25], ["Y", "4a", 0, 0, 0], ["Pu", "4b", 0.5, 0.5, 0.5], ["O", "24e", 0.2643, 0, 0]], "relaxed_in": "r²SCAN", "starting_structure": "a calculated one from the Alexandria database"}, "values": {"refractive_index_at_long_wavelengths": 2.12, "electronic_permittivity": 4.51, "refractive_index_at_589_nm": 2.26, "abbe_number": 9.2, "onset_of_direct_absorption_at_1_per_μm_eV": 3.19, "onset_above_band_gap_eV": 0.03, "onset_of_direct_absorption_at_10_per_μm_eV": 3.21, "direct_absorption_at_589_nm_per_μm": 0, "efficiency_of_an_ideal_solar_cell_0.5_μm_thick_by_direct_absorption_percent": 2.8}, "ground_state": {"method": "r²SCAN", "program": "dft", "energy_above_hull_meV_per_atom": 0, "magnetic_order": "antiferromagnetic"}, "notes_on_the_results": {"notes": ["Every transition is moved up by 1.05 eV, which makes the least direct gap 3.19 eV, as in HSE06. The band gap in HSE06 is 3.16 eV, and without phonons nothing is absorbed between the two.", "The transition across r²SCAN's least direct gap is weak: its Kane energy 2|p|²/m is 0.05 eV, as a mean over polarisations. Several states lie at each end, and the Kane energy is summed over those at one end. The first transition at that point whose mean Kane energy is 1 eV or more lies 0.30 eV higher. But absorption is strong just above that gap, so the transition across the least direct gap doesn't describe the edge.", "Up to 10 eV, the mean ε₂, smoothed by 0.1 eV, has 6 peaks, of which the lowest in energy and the most prominent are 5.3 at 3.5 eV, 7.7 at 6.1 eV, 4.8 at 7.5 eV and 4.5 at 8.6 eV.", "Sunlight (AM1.5G) offers 1.2 mA/cm² above the band gap of 3.16 eV, of which a film 500 nm thick on a mirror, with no reflection at its front, absorbs 1.1. With only the radiative loss of a perfect absorber with that gap, a film's efficiency would be 2.8%.", "The order of its spins splits polarisations that the given structure makes alike, so the spread of the onsets is unsure, and the birefringence may owe something to that order.", "The remaining notes are on the crystal's structure and ground state.", "The ground state's moments on plutonium are the spins alone, without the orbital moments that spin–orbit coupling brings. The real moments on plutonium, and their order, may be quite different, or they may vanish."]}, "run_times": {"this_property": ["HSE06 single point with band energies, 2 runs (20 atoms, 36 k-points, bands at 5 k-points, spin-polarised): 2.4 to 3.1 min each on 16 vCPUs (AMD EPYC).", "PBEsol+U single point, 2 runs (20 atoms, 16 k-points, spin-polarised): 21 to 22 s each on 4 vCPUs (Intel Xeon).", "PBEsol+U search for the lowest filling of the orbitals (20 atoms, 16 k-points, spin-polarised, light settings): 54 s on 4 vCPUs (Intel Xeon).", "r²SCAN single point with independent-particle optics, 2 runs (20 atoms, 108 k-points, spin-polarised): 24 s (1 k-point for the optics, 64 empty bands) and 4.3 min (98 empty bands, k·p interpolation between the k-points) on 16 vCPUs (AMD EPYC).", "Together these used 2.8 vCPU-hours."]}}